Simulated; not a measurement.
{"title": "A matched pair for the selective deposition of Ru: Ru(EtCp)₂, with OctSH as the inhibitor, on Ru(0001) and on SiOCH", "precursor": "Ru(EtCp)₂ [bis(ethylcyclopentadienyl)ruthenium]", "inhibitor": "OctSH [1-octanethiol]", "co-reactant": "H₂ [hydrogen]", "series": ["Selective deposition: Ru(EtCp)₂ [bis(ethylcyclopentadienyl)ruthenium], after each inhibitor, on two surfaces. The first is bare Ru(0001), and the second is methylated amorphous SiO₂ (a model of SiOCH), with 2.8 Si–CH₃ and 1.4 OH per nm²"], "method": "Plane-wave PAW DFT, on periodic slabs. Learned potentials quenched any glass and proposed the poses and paths, and r²SCAN+rVV10 refined the lowest, so it gives the structures, bond lengths and charges. The other functionals' energies are single points on those structures, with hybrids only where the slab has a gap. A lower pose or path may exist, and only a few sorts of first reaction were searched. On a layer those were up to three sorts at what is left of the surface, and one attack on the inhibitor.", "known_errors": "Such calculations failed our test of whether they predict a measured selectivity. A kinetic rule, which we fixed beforehand, turned their energies into a call of growth on one surface, on the other, or with no selectivity. It was right for 22 of 50 published cases (44%), where always saying “no selectivity” is right for 25. Of the 25 selective cases it got 6 and had 3 backwards, and it called 9 of the other 25 selective. Where all the functionals agreed it was right for 19 of 38. On 24 further cases it got 11, as does that same guess. This tests the slabs, the energies and that rule together, and says nothing of any one energy's accuracy. The simpler comparisons of rates that are given here weren't tested themselves, and neither they nor the methods' agreement should be read as a forecast of whether or where a film grows. Each surface is one small, ideal patch, which is taken to stay as it is. A rate is that of the most reactive site that was found, however scarce, so a face with few such sites can seem as reactive as one with many. Steps, grain boundaries, dirt, later reactions, the precursor's decomposition in the gas and the growth of nuclei are left out, so a ratio of first steps' rates isn't a film's selectivity. This method's transition states missed our check against measurements: r²SCAN+rVV10 put 18 of 19, mostly of small molecules on silicon and metals, lower against the gas than experiments do, and was off by 0.38 eV on average (76% of their mean size, or 3.7 decades in a rate at 250 °C), and rev-vdW-DF2 by 0.30 eV (59%). A second check judged r²SCAN+rVV10's mean errors by pass marks that we fixed beforehand. Its measurements are mostly of small molecules, and its desorptions mostly of weakly bound ones, near 200 K. The 55 free-energy barriers to desorption from metals were 22% off, mostly too high, which passes, but is no better than guessing one value for all (rev-vdW-DF2 was 30% off, mostly too low, and misses). Without Au and Ag r²SCAN+rVV10's error is 32%, which would miss. The 31 on bare oxides and graphite were 18% off, which passes (rev-vdW-DF2 was 29% off, and misses). The 20 prefactors of desorption were 1.5 decades off, mostly too high, which only just passes, but is no better than guessing one value for all. The 16 free-energy barriers to a first reaction on metals were 26% off, mostly too low, which misses (rev-vdW-DF2 was 26% off, mostly too low, and misses). The 14 free-energy barriers to a layer's decomposition on metals were 51% off, mostly too high, which misses, and is no better than guessing one value for all (rev-vdW-DF2 was 50% off, and misses). The worst was four times too high, in a perfect layer that left its fragments no free site, and 3 more layers gave no value. The 10 chances that a precursor reacts at a collision were 4.2 decades off, too high in 8, which misses, and is no better than guessing one value for all (rev-vdW-DF2 was 4.0 decades off, too high in 8, and misses). About half of those references are our estimates from the dose that saturates a face, whereas the calculation is for its best site. The 12 chances that H₂ or CH₄ reacts at a collision with a metal were 1.6 decades off, too high in 12, which passes (rev-vdW-DF2 was 1.0 decades off, too high in 10, and passes). The 43 full layers' densities were 27% off, which misses. On metals the outcome was right for 42 of 43 molecules that react on heating, and 18 of 27 that leave whole, which misses. Another 5 of its slowest cases hadn't ended. No rate was checked for a precursor of Mo, Ru or Hf, on a native oxide, or for any precursor on a layer. The SiOCH slab may not be in its lowest form. ", "definitions": "Energies are electronic ones, in eV, with no zero-point term. A binding energy, a top and a reaction energy count from the surface and the molecule apart, and are negative where they lie lower. A reaction's top is its highest saddle, or what stands in for one, and its products may lie higher still. Its barrier is that top above the whole molecule's bound state, as it's given. No barrier was searched between that state and the gas or a path's start, so the desorption barrier is taken as the binding's size. A reaction's values are those of the site where its path was followed, and its product may lie lower at another. A table of the fastest reaction's rates takes each method's own fastest at each temperature. But on a layer each reaction's way in from the gas was followed too, and gives the top where it's the harder step. A layer's loss counts from the intact layer, with any co-reactant apart. It's that of one of the better-held molecules, so a weaker one may go sooner, and the last ones later. A method that has no value for it is given r²SCAN+rVV10's in the fates. Those and the uptakes are a freshly dosed layer's, before any co-reactant. A star marks what is bound to the surface, and ·H a molecule or ligand that has taken up a hydrogen.", "rates": {"about": "Rates are by transition-state theory, from each named method's energies on r²SCAN+rVV10's structures, with a value for each temperature. The spread is the range of the methods' logarithms. rev-vdW-DF2 and optB88-vdW are close kin, so their agreement shows little. Gases are ideal, with their translation, rigid rotation, symmetry number and spin. Calculated vibrations are r²SCAN+rVV10's harmonic ones, of the whole molecule and of the surface's light atoms that it engages. A small imaginary one counts as real, and any under 50 cm⁻¹ is raised to that. Estimated vibrations come from a rule of ours, which turns a gas's rigid motions into soft vibrations and is fitted to calculated ones, so their prefactors are only typical ones. On 919 calculated states, most of them outside that fit, it misses the free energy's thermal part by 12% on average (about 13-fold in a rate at 280 °C), and by far more with bulky ligands, so it's shifted to match a like calculated state where there is one. For a bulky precursor that is bonded or reacting on an insulator's layer, that shift instead comes from fits of ours to how tightly its structure is held, made on about 4,000 calculated states. With each face left out in turn, they miss those states' thermal part by 5% on average (about threefold in a rate at 250 °C). They're less sure in the most crowded states, and at a top that is no saddle. On a conductor's layer the same fits are used, and are less sure, since they were made on insulators. They're corrected there by half of their mean miss on the clean face, for that precursor or else for others. Every site is taken to cover 0.2 nm², to match the calculated one, to ignore its neighbours and to trap each molecule that strikes it while it's empty. Desorption follows from that by detailed balance. “At once” marks a constant over kT/h, about 10¹³ s⁻¹, where this theory fails and no spread is given. A reaction's rate is how fast an unreacted site is converted for good, if that were its only reaction. A product can fall back until its by-product leaves, or until a further step uses it up, which is assumed to take a second. Only the time that a site spends unreacted is counted, so a rate can exceed that step's. A reaction with no barrier, whose product lies below the bound molecule, is taken straight from the gas, with no wait as that molecule, so its rate is an upper limit. A layer's group that leaves as a molecule counts as lost only once it's in the gas. An H atom that splits off an arriving molecule on a metal is assumed not to return. The rate includes the wait for a molecule, so it can't exceed the collisions, and methods that all reach that limit may still differ on the barrier. Tunnelling, other conformers and a weakly bound molecule's free gliding are left out, so the spread isn't the whole error. These are single steps on an ideal face, and not rates of growth.", "celsius": [150, 250, 350], "pressures_Pa": {"precursor": 10, "inhibitor": 100, "co-reactant": 100}}, "surfaces": {"Ru(0001)": {"is": "bare Ru(0001)", "work_function_eV": {"r²SCAN+rVV10": 5.15}}, "SiOCH": {"is": "methylated amorphous SiO₂ (a model of SiOCH), with 2.8 Si–CH₃ and 1.4 OH per nm²", "note": "This is one patch of 1.5 nm² of one glass, whose sites differ from each other and from other patches'. It has strained small rings, and hollows about 5 Å deep. Its methyls are all on top, where a real low-k film also has them inside, and often pores.", "slab's_band_edges_from_the_vacuum_eV": {"r²SCAN+rVV10": {"highest_filled": -7.73, "lowest_empty": -1.43}, "HSE06-D3(BJ)": {"highest_filled": -8.57, "lowest_empty": -1.24}}}}, "precursor_on_the_clean_surfaces": {"Ru(0001)": {"cell": "1.01 nm², 64 atoms before the gas, 3×3 k-points and 510 eV", "doubts": ["Some of these results are doubtful; see the notes after them."], "whole_molecule": {"held_by": "3 bonds between its Ru and the face's Ru and 5 bonds between its C and the face's Ru", "shortest_distances_Å": {"its Ru to the face's Ru": 2.56, "its C to the face's Ru": 2.14}, "its_most_stretched_bond": "Ru–C, by 114%", "bader_charge_of_the_bound_molecule_e": -0.38, "binding_energy_eV": {"r²SCAN+rVV10": -3.15, "rev-vdW-DF2": -2.7, "optB88-vdW": -2.62, "spread": "0.53 eV (17%)"}, "vibrations": "calculated", "desorption": {"log10_prefactor_per_second_at_250_C": 18.1, "log10_rate_constant_per_second": {"r²SCAN+rVV10": [-20.3, -13.0, -8.0], "rev-vdW-DF2": [-15.0, -8.6, -4.3], "optB88-vdW": [-14.0, -7.9, -3.7], "spread": [6.3, 5.1, 4.3]}}}, "fastest_reaction_by_r²SCAN+rVV10_at_250_C": {"equation": "Ru(EtCp)₂ → C₁₄H₁₇Ru* + H*, by C–H scission", "doubts": ["Its top is the highest structure on the lowest way through all that DFT's search calculated, and may be no true saddle.", "Some of these results are doubtful; see the notes after them."], "sort": "scission of one of its C–H bonds", "lengths_at_its_top_Å": {"C–H, parting": 1.44}, "bader_charge_of_the_gas's_atoms_at_its_end_e": -0.59, "reaction_energy_eV": {"r²SCAN+rVV10": -3.94, "rev-vdW-DF2": -3.44, "optB88-vdW": -3.31, "spread": "0.63 eV (16%)"}, "vibrations": "calculated", "log10_prefactor_per_second_at_250_C": 13.0, "notes_on_the_results": {"doubts": ["An approximate top stands in for its transition state, so its rate is rough.", "On its path the molecule comes near its periodic image, so the values include that contact."]}}, "other_reactions": [{"equation": "Ru(EtCp)₂ → Ru(EtCp)* + EtCp*", "no_result": "DFT followed it, but its top, its product or its rate was unsound, so its values are left out. As calculated it wasn't clearly faster than those that are given, though it might be."}], "notes_on_the_results": {"doubts": ["The bound molecule comes within 2.3 Å of its periodic image, so its energy includes that contact.", "The bound molecule has a bond far longer than in the gas (Ru–C, by 114%), so it's only loosely called whole. Its binding, and the barriers that count from it, are those of a molecule that has already opened or partly come apart."]}}, "SiOCH": {"cell": "1.45 nm², 109 atoms before the gas, 1×1 k-points and 540 eV", "whole_molecule": {"held_by": "no bond or hydrogen bond, going by distances", "shortest_distances_Å": {"its C to the face's H": 2.1}, "bader_charge_of_the_bound_molecule_e": 0.03, "binding_energy_eV": {"r²SCAN+rVV10": -0.84, "rev-vdW-DF2": -0.77, "optB88-vdW": -1.1, "HSE06-D3(BJ)": -0.97, "ωB97M-V": -0.9, "spread": "0.33 eV (39%)"}, "vibrations": "calculated", "desorption": {"log10_prefactor_per_second_at_250_C": 17.3, "log10_rate_constant_per_second": {"r²SCAN+rVV10": [8.6, 10.3, 11.4], "rev-vdW-DF2": [9.3, 10.9, 11.9], "optB88-vdW": [5.5, 7.8, 9.3], "HSE06-D3(BJ)": [7.0, 9.0, 10.3], "ωB97M-V": [7.8, 9.6, 10.8], "spread": [3.8, 3.1, 2.6]}}}, "fastest_reaction_by_r²SCAN+rVV10_at_250_C": {"equation": "O–H* + Ru(EtCp)₂ → O–Ru(EtCp)* + EtCpH", "doubts": ["Some of these results are doubtful; see the notes after them."], "sort": "exchange of its EtCp with the face's O–H", "lengths_at_its_top_Å": {"O–H, parting": 1.24, "H–C, forming": 1.35, "Ru–O, forming": 2.17}, "reaction_energy_with_the_by_product_in_the_gas_eV": {"r²SCAN+rVV10": 1.98, "rev-vdW-DF2": 1.89, "optB88-vdW": 1.57, "HSE06-D3(BJ)": 1.96, "ωB97M-V": 2.02, "spread": "0.45 eV (23%)"}, "desorption_barrier_of_the_by_product_eV": {"r²SCAN+rVV10": 1.73, "rev-vdW-DF2": 1.62, "optB88-vdW": 1.71, "HSE06-D3(BJ)": 1.57, "ωB97M-V": 1.57, "spread": "0.16 eV (9%)"}, "vibrations": "calculated", "log10_prefactor_per_second_at_250_C": 12.2, "notes_on_the_results": {"doubts": ["A stretch of its way has no located saddle, and a higher one may lie there."]}}}}, "inhibitor_on_the_clean_surfaces": {"Ru(0001)": {"doubts": ["Some of these results are doubtful; see the notes after them."], "whole_molecule": {"held_by": "2 bonds between its S and the face's Ru", "shortest_distances_Å": {"its S to the face's Ru": 2.3}, "bader_charge_of_the_bound_molecule_e": -0.07, "binding_energy_eV": {"r²SCAN+rVV10": -2.66, "rev-vdW-DF2": -2.24, "optB88-vdW": -2.25, "spread": "0.42 eV (16%)"}, "vibrations": "calculated", "desorption": {"log10_prefactor_per_second_at_250_C": 20.3, "log10_rate_constant_per_second": {"r²SCAN+rVV10": [-11.7, -5.6, -1.4], "rev-vdW-DF2": [-6.7, -1.5, 1.9], "optB88-vdW": [-6.8, -1.6, 1.9], "spread": [5.0, 4.1, 3.3]}}}, "fastest_reaction_by_r²SCAN+rVV10_at_250_C": {"equation": "OctSH → C₈H₁₇S* + H*, by S–H scission", "doubts": ["Some of these results are doubtful; see the notes after them."], "sort": "scission of its S–H bond", "bader_charge_of_the_gas's_atoms_at_its_end_e": -0.61, "reaction_energy_eV": {"r²SCAN+rVV10": -3.98, "rev-vdW-DF2": -3.48, "optB88-vdW": -3.44, "spread": "0.54 eV (14%)"}, "vibrations": "calculated", "notes_on_the_results": {"doubts": ["No barrier was found on the path to its product, so its rate is an upper limit.", "Its reaction energy is that of a lower form of the product, to which no way was calculated."]}}, "other_reactions": [{"equation": "OctSH → C₈H₁₇S* + H*, by C–H scission", "doubts": ["Some of these results are doubtful; see the notes after them."], "r²SCAN+rVV10": {"reaction_energy_eV": -2.89}, "notes_on_the_results": {"doubts": ["Its reaction energy is that of a lower form of the product, to which no way was calculated."]}}], "notes_on_the_results": {"doubts": ["The bound molecule comes within 2.2 Å of its periodic image, so its energy includes that contact."]}}, "SiOCH": {"cell": "2.90 nm², 218 atoms before the gas, 1×1 k-points and 540 eV", "whole_molecule": {"held_by": "1 hydrogen bond between its S and the face's H", "shortest_distances_Å": {"its S to the face's H": 2.23}, "bader_charge_of_the_bound_molecule_e": 0.05, "binding_energy_eV": {"r²SCAN+rVV10": -0.89, "rev-vdW-DF2": -0.84, "optB88-vdW": -1.14, "HSE06-D3(BJ)": -1.01, "ωB97M-V": -0.92, "spread": "0.30 eV (34%)"}, "vibrations": "calculated", "desorption": {"log10_prefactor_per_second_at_250_C": 18.7, "log10_rate_constant_per_second": {"r²SCAN+rVV10": [9.5, 11.3, 12.5], "rev-vdW-DF2": [10.1, 11.7, 12.8], "optB88-vdW": [6.5, 8.8, 10.4], "HSE06-D3(BJ)": [8.0, 10.1, 11.5], "ωB97M-V": [9.1, 11.0, 12.2], "spread": [3.6, 2.9, 2.4]}}}, "fastest_reaction_by_r²SCAN+rVV10_at_250_C": {"equation": "OH* + OctSH → C₈H₁₇S* + H₂O", "sort": "condensation of its S–H with the face's O–H group", "lengths_at_its_top_Å": {"S–H, parting": 1.75, "Si–O, parting": 1.8, "H–O, forming": 1.13, "Si–S, forming": 2.4}, "reaction_energy_with_the_by_product_in_the_gas_eV": {"r²SCAN+rVV10": 0.14, "rev-vdW-DF2": 0.12, "optB88-vdW": -0.17, "HSE06-D3(BJ)": -0.08, "ωB97M-V": 0.02, "spread": "0.31 eV (221%)"}, "desorption_barrier_of_the_by_product_eV": {"r²SCAN+rVV10": 0.22, "rev-vdW-DF2": 0.13, "optB88-vdW": 0.17, "HSE06-D3(BJ)": 0.13, "ωB97M-V": 0.15, "spread": "0.09 eV (41%)"}, "vibrations": "calculated", "log10_prefactor_per_second_at_250_C": 11.2}, "other_reactions": [{"equation": "OctSH → C₈H₁₇S* + H*, by S–H scission, opening one of the face's Si–O bonds", "r²SCAN+rVV10": {"reaction_energy_eV": -0.59}, "notes_on_the_results": {"doubts": ["At 250 °C its product mostly falls back."]}}]}}, "inhibitor_layers": {"Ru(0001)": {"form": "a layer of C₈H₁₇S from OctSH, held by S–Ru bonds (OctSH → C₈H₁₇S* + ½ H₂)", "molecules_in_the_cell": 9, "molecules_per_nm2": 5.7, "height_Å": 13.1, "bonds_to_the_face": {"S–Ru": {"for_each_molecule": 3.0, "mean_Å": 2.38}}, "share_of_the_face_hidden_from_above": 0.99, "widest_opening_from_above_Å": 0.4, "widest_opening_with_one_missing_Å": 2.5, "energy_of_adding_the_first_eV": {"r²SCAN+rVV10": -3.48, "rev-vdW-DF2": -3.05, "optB88-vdW": -3.08, "spread": "0.43 eV (12%)"}, "loss_by_heat": {"equation": "C₈H₁₇S* → C₈H₁₇* + S*", "doubts": ["Some of these results are doubtful; see the notes after them."], "reaction_energy_eV": {"r²SCAN+rVV10": 0.49, "rev-vdW-DF2": 0.42, "optB88-vdW": 0.37, "spread": "0.12 eV (24%)"}, "vibrations": "calculated and estimated", "log10_rate_of_crossing_its_top_per_molecule_per_second": {"r²SCAN+rVV10": [4.2, 6.0, 7.1], "rev-vdW-DF2": [5.4, 6.9, 7.9], "optB88-vdW": [5.4, 6.9, 8.0], "spread": [1.2, 0.9, 0.9]}, "notes_on_the_results": {"doubts": ["By r²SCAN+rVV10 at 250 °C its product mostly falls back, so its rate of crossing is an upper limit on its decomposing by this path.", "In C₈H₁₇S* → C₈H₁₇* + S* nothing was followed to the gas. Its products lie where the path ended, which may be far above their lowest places. So the molecule may decompose nearly as fast as it crosses that top.", "The layer is crowded, in that its weakest molecule gains 1.1 eV less than a lone one in r²SCAN+rVV10. Any one molecule's loss can relieve that, so a fast loss may only thin the layer."]}}, "loss_by_H₂": {"equation": "C₈H₁₇S* + H₂ → OctSH + H*", "doubts": ["Some of these results are doubtful; see the notes after them."], "note": "In r²SCAN+rVV10 its top is crossed far faster than this, and the rate is set by the escape of what leaves.", "reaction_energy_with_the_by_product_adsorbed_eV": {"r²SCAN+rVV10": 0.52, "rev-vdW-DF2": 0.64, "optB88-vdW": 0.72, "spread": "0.20 eV (38%)"}, "reaction_energy_with_the_by_product_in_the_gas_eV": {"r²SCAN+rVV10": 2.8, "rev-vdW-DF2": 2.68, "optB88-vdW": 3.17, "spread": "0.49 eV (17%)"}, "vibrations": "calculated", "log10_rate_per_molecule_per_second": {"r²SCAN+rVV10": [-23.6, -16.1, -11.8], "rev-vdW-DF2": [-21.1, -15.0, -10.9], "optB88-vdW": [-26.8, -19.6, -14.8], "spread": [5.7, 4.6, 3.9]}, "notes_on_the_results": {"doubts": ["This is of H₂'s binding. No bound state of the whole molecule was found.", "The layer is crowded, in that its weakest molecule gains 1.1 eV less than a lone one in r²SCAN+rVV10. Any one molecule's loss can relieve that, so a fast loss may only thin the layer."]}}}, "SiOCH": {"no_layer": "No layer was built, since by r²SCAN+rVV10 the whole molecule leaves within a second even at 100 °C, and no reaction that was found would leave a lasting product within an hour at 1 kPa and up to 400 °C."}}, "precursor_on_a_full_layer": {"Ru(0001)": {"note": "These take the layer as given, though r²SCAN+rVV10 doesn't show it to stay at 150 or 250 or 350 °C.", "not_searched": ["The clean face's reaction Ru(EtCp)₂ → Ru(EtCp)* + EtCp* wasn't searched here."], "whole_molecule": {"held_by": "no bond or hydrogen bond, going by distances", "shortest_distances_Å": {"its H to an inhibitor's H": 2.23}, "height_of_its_Ru_above_the_undisturbed_layer's_highest_heavy_atom_Å": 3.6, "bader_charge_of_the_bound_molecule_e": 0.01, "binding_energy_eV": {"r²SCAN+rVV10": -0.45, "rev-vdW-DF2": -0.38, "optB88-vdW": -0.61, "spread": "0.23 eV (51%)"}, "vibrations": "estimated", "desorption": {"log10_rate_constant_per_second": {"r²SCAN+rVV10": ["at once", "at once", "at once"], "rev-vdW-DF2": ["at once", "at once", "at once"], "optB88-vdW": [12.3, "at once", "at once"]}}}}}, "precursor_on_a_layer_with_one_molecule_missing": {"Ru(0001)": {"note": "These take the layer as given, though r²SCAN+rVV10 doesn't show it to stay at 150 or 250 or 350 °C.", "not_searched": ["The clean face's reaction Ru(EtCp)₂ → Ru(EtCp)* + EtCp* wasn't searched here."], "whole_molecule": {"held_by": "no bond or hydrogen bond, going by distances", "shortest_distances_Å": {"its H to an inhibitor's H": 2.22}, "height_of_its_Ru_above_the_undisturbed_layer's_highest_heavy_atom_Å": 3.5, "bader_charge_of_the_bound_molecule_e": 0.01, "binding_energy_eV": {"r²SCAN+rVV10": -0.54, "rev-vdW-DF2": -0.49, "optB88-vdW": -0.74, "spread": "0.25 eV (46%)"}, "vibrations": "estimated", "desorption": {"log10_rate_constant_per_second": {"r²SCAN+rVV10": ["at once", "at once", "at once"], "rev-vdW-DF2": ["at once", "at once", "at once"], "optB88-vdW": [10.7, 12.2, "at once"]}}}, "fastest_reaction_by_r²SCAN+rVV10_at_250_C": {"equation": "Ru(EtCp)₂ → C₁₄H₁₇Ru* + H*, by C–H scission", "doubts": ["Some of these results are doubtful; see the notes after them."], "sort": "scission of one of its C–H bonds", "lengths_at_its_top_Å": {"C–H, parting": 1.56}, "reaction_energy_eV": {"r²SCAN+rVV10": 0.64, "rev-vdW-DF2": 0.98, "optB88-vdW": 0.63, "spread": "0.35 eV (55%)"}, "vibrations": "estimated", "log10_prefactor_per_second_at_250_C": 11.0, "notes_on_the_results": {"doubts": ["By r²SCAN+rVV10 at 250 °C its H could return within a second, so its rate holds only if that H is carried off.", "Its saddle wasn't followed down to the reactants and the products.", "The search met a form of the layer that lies 0.45 eV below the one that it was given, and its energies count from that."]}}, "notes_on_the_results": {"doubts": ["The search met a form of the layer that lies 0.45 eV below the one that it was given, and its energies count from that."]}}}, "comparison": {"about": "These are calculated steps on ideal slabs, and no forecast of whether or where a film grows, even where the methods agree. A rule that we built on such steps called 22 of 50 published cases of selective deposition rightly (44%), where always saying “no selectivity” gets 25. What follows comes from the same states as the rates above. The precursor's uptake is how often an empty site gains it for at least a second. Where the bound molecule stays that long, every collision is assumed to count, less any that a calculated saddle before that state turns back. Otherwise it's the collisions times the chance of its likeliest reaction that leaves its central atom there. It has a range where a product can fall back or carry that atom off, or where the whole molecule, if it ignored its neighbours, would fill most sites but leaves within a second, as the further step that uses that state up takes a second or no time. Where r²SCAN+rVV10 has a by-product leave within that second, its calculated exit is the further step, and gives no range. By our own criterion the inhibitor stays where a lone molecule takes the layer's form within 100 s at 100 Pa, and then can't return to the gas within a second. A form that loses an H to a metal, or an acidic one to a bare metallic nitride's N or a metal's adsorbed O (whose hop to the metal is assumed), stays instead unless it's over 0.2 eV uphill in free energy, with that H adsorbed or gone as H₂ at 0.1 Pa, and always where we lack the H's energy. The layer is then taken to be complete, unless heat removes one of its molecules, or takes one over the top of a scission on a metal (other than a β hydrogen's), within a second, which may only thin it, and the precursor then has no rate. Nor has it where a form that wouldn't last crosses such a top, or loses one of two fragments other than H, sooner than it returns to the gas. Otherwise, where no form stays the surface is taken to be clean, though a few molecules may still break there, and where only another form does, whose layer wasn't calculated, the precursor has no rate. A layer is full by our own cut-off on what a further molecule gains, and a missing molecule's site is as it was before the inhibitor came. Further bonds, cross-links and reactions of a molecule's leftover ligands are left out, and only a few sorts of loss were searched. A form that has given off a by-product is assumed not to return, though on a hydroxylated oxide it might, by taking a neighbouring OH's proton.", "the_inhibitor's_fate": {"Ru(0001)": {"r²SCAN+rVV10": ["thins or decomposes", "thins or decomposes", "thins or decomposes"], "rev-vdW-DF2": ["thins or decomposes", "thins or decomposes", "thins or decomposes"], "optB88-vdW": ["thins or decomposes", "thins or decomposes", "thins or decomposes"]}, "SiOCH": {"r²SCAN+rVV10": ["reacts too slowly to stay", "reacts too slowly to stay", "reacts too slowly to stay"], "rev-vdW-DF2": ["reacts too slowly to stay", "reacts too slowly to stay", "reacts too slowly to stay"], "optB88-vdW": ["reacts too slowly to stay", "reacts too slowly to stay", "reacts too slowly to stay"], "HSE06-D3(BJ)": ["reacts too slowly to stay", "reacts too slowly to stay", "reacts too slowly to stay"], "ωB97M-V": ["reacts too slowly to stay", "reacts too slowly to stay", "reacts too slowly to stay"]}}, "log10_of_the_precursor's_uptake_on_Ru(0001)_over_that_on_SiOCH": {"without the inhibitor": {"r²SCAN+rVV10": ["18.8 to 22.8", 18.6, 15.6], "rev-vdW-DF2": ["19.1 to 22.0", 17.8, 15.0], "optB88-vdW": ["14.4 to 18.1", 14.7, 12.4], "spread": [4.7, 3.9, 3.2]}}, "at_250_C": {"the inhibitor": "By r²SCAN+rVV10, on Ru(0001) the inhibitor thins or decomposes, and on SiOCH it reacts too slowly to stay. On Ru(0001) heat breaks up a better-held molecule of the layer in very roughly 10^-6 s (C₈H₁₇S* → C₈H₁₇* + S*, +0.5 eV), though its fragments may rejoin. What that leaves can differ from the calculated gap.", "without the inhibitor": "By r²SCAN+rVV10, on Ru(0001) the precursor binds by 3.2 eV and stays, and is assumed to be taken up at every collision, which is an upper limit, as any barrier on its way in is left out. On Ru(0001) its bound state already has a bond far longer than in the gas, and so is partly reacted. On SiOCH the precursor is taken up by reacting (O–H* + Ru(EtCp)₂ → O–Ru(EtCp)* + EtCpH), at under 10^-10 s⁻¹. On SiOCH part of that reaction's way has no calculated top, so the rate may be too high. Its calculated uptake is at least tenfold faster on Ru(0001) by all 3 methods."}}, "run_times": {"about": "Measured hours of all the calculations that this pair draws on, most of which other records share. A card is a GPU.", "programs": ["dft", "dft", "PET-MAD-S 1.6.0", "dft-python", "simple-dftd3 1.7"], "r²SCAN+rVV10": {"core_hours": 3599.11, "card_hours": 0.3}, "rev-vdW-DF2": {"core_hours": 390.07}, "optB88-vdW": {"core_hours": 368.69}, "HSE06-D3(BJ)": {"core_hours": 52.42, "card_hours": 0.03}, "ωB97M-V": {"core_hours": 172.19, "card_hours": 0.08}, "searches, and other runs": {"core_hours": 1294.83, "card_hours": 0.25}}}